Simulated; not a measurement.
{"formula": "Cu2Se3O6", "space_group": "P-1", "property": "relaxed structure and formation energy", "method": {"name": "r²SCAN+rVV10", "program": "dft", "known_error": "On layered crystals in our tests, it missed measured formation enthalpies by 0.08 eV per atom and volumes by 1.9% on average. Its competing phases and elements may have used any of our builds. Put on one zero, their energies agreed within 0.13 meV per atom in nine of ten, but about one magnetic run in fifty ended in another state."}, "notes": ["The hull is built from a list of measured and predicted phases of these elements, in the same method. Most of those were relaxed by a learned potential and then loosely by DFT, which in a few left the potential's cell as it was.", "In our tests the cohesive energies of 22 transition metals missed by 0.4 eV per atom on average, and a compound carries its elements' errors in proportion.", "A label such as Cu1 counts that element's sites, in the structure's order.", "The formation energy is relative to fcc Cu, trigonal Se and O₂ molecules.", "Our list of phases has no other structure of this formula, so none was compared.", "r²SCAN binds monovalent Cu in oxides too weakly against divalent Cu and the metal, by about 0.1 eV for each Cu atom in our test against measurement. So it makes Cu₂O unstable against CuO and Cu, though the real one is stable.", "Its gap is called direct or indirect in the zone of the magnetic cell, which is twice as large as the crystal's primitive cell and folds its bands.", "Without a U, the gap in r²SCAN+rVV10 of a compound with moments on an open d shell can be several times too narrow.", "r²SCAN+rVV10 can choose the wrong magnetic order, or give one to a crystal that really has none."], "structure": {"cell": {"a": 5.773, "b": 6.412, "c": 9.527, "alpha": 90.26, "beta": 91.57, "gamma": 107.16}, "sites": [["Cu", "2i", 0.0631, 0.3251, 0.4084], ["Cu", "2i", 0.2957, 0.6055, 0.0315], ["Se", "2i", 0.0678, 0.9302, 0.8622], ["Se", "2i", 0.3885, 0.8243, 0.3489], ["Se", "2i", 0.3864, 0.4846, 0.6935], ["O", "2i", 0.0478, 0.6709, 0.9176], ["O", "2i", 0.132, 0.9306, 0.6883], ["O", "2i", 0.1536, 0.645, 0.4333], ["O", "2i", 0.2811, 0.8133, 0.1817], ["O", "2i", 0.3861, 0.3093, 0.3698], ["O", "2i", 0.449, 0.4897, 0.8725]], "relaxed_in": "r²SCAN+rVV10", "before_relaxation": {"source": "a calculated one from the Alexandria database", "space_group": "P-1", "cell": {"a": 5.91, "b": 6.706, "c": 9.827, "alpha": 90.09, "beta": 90.1, "gamma": 106.15}, "sites": [["Cu", "2i", 0.0654, 0.3313, 0.4092], ["Cu", "2i", 0.2954, 0.6065, 0.0325], ["Se", "2i", 0.0595, 0.9151, 0.8591], ["Se", "2i", 0.3752, 0.8145, 0.3427], ["Se", "2i", 0.3955, 0.4894, 0.6999], ["O", "2i", 0.0462, 0.6738, 0.9243], ["O", "2i", 0.1275, 0.9088, 0.6897], ["O", "2i", 0.1452, 0.6419, 0.4301], ["O", "2i", 0.273, 0.8068, 0.1786], ["O", "2i", 0.3811, 0.3127, 0.3656], ["O", "2i", 0.4504, 0.4913, 0.876]]}}, "values": {"formation_energy_eV_per_atom": -0.619, "energy_above_hull_meV_per_atom": 137, "cohesive_energy_eV_per_atom": 3.66, "band_gap_eV": 0.28, "gap_is_direct": true, "least_direct_gap_eV": 0.28, "density_g_per_cm3": 4.54, "volume_Å3_per_atom": 15.31, "magnetic_order": "antiferromagnetic", "kind_of_order_is_decided_in_this_method": true, "net_moment_μB_per_formula_unit": 0.0, "dimensions_of_bonding": 2, "is_polar": false, "nearest_neighbours_Å": {"Se–O": 1.69, "Cu–O": 1.91}, "neighbours": {"Cu1": "4 O at 1.91 to 2.03 Å [CuO₄, with angles of 79 to 148°]", "Cu2": "5 O (4 at 1.92 to 2.02 and 1 at 2.30 Å)", "Se1": "2 O at 1.71 and 1.72 Å (105° apart)", "Se2 and Se3": "2 O at 1.69 to 1.73 Å (103 to 104° apart) and 1 Se at 2.70 Å", "O1": "1 Se at 1.72 Å and 2 Cu at 1.92 and 2.30 Å", "O2, O4 and O5": "1 Se at 1.69 to 1.71 Å and 1 Cu at 1.91 to 1.97 Å (Se–O–Cu 112 to 128°)", "O3 and O6": "1 Se at 1.72 to 1.73 Å and 2 Cu at 1.96 to 2.03 Å"}, "shortest_distances_of_other_pairs_Å": {"Cu–Cu": 3.1}, "lowest_mixture_of_other_formulas": [{"formula": "CuSeO3", "space_group": "Pbca", "share_of_atoms": 0.909, "formation_energy_eV_per_atom": -0.832, "structure_is_from": "the Materials Project"}, {"formula": "Se", "share_of_atoms": 0.091}], "energy_above_that_mixture_meV_per_atom": 137}, "notes_on_the_results": {"notes": ["DFT reaches this structure both by itself and after a learned potential has taken the relaxation's first steps. No distortion of lower symmetry was looked for, except any that an order of spins or orbitals brings, so the crystal may be unstable against one.", "Through its 4 O, Cu1 shares an edge with 1 Cu. Through its 5 O, Cu2 shares edges with 2 Cu. That count leaves out Se.", "The strongest bonds, judged by their lengths, form layers, and the shortest contact between those is Se–O at 2.78 Å."]}, "run_times": {"relaxation_and_ground_state": ["The learned potential PET-MAD, first guess at the structure, which DFT may not use (22 atoms): 18 s on 4 vCPUs (AMD EPYC).", "r²SCAN+rVV10 single point, 36 runs: from 7 s (22 atoms, 60 k-points, light settings) to 70 s (22 atoms, 280 k-points, spin-polarised) on 16 vCPUs (AMD EPYC), summing to 13 min.", "r²SCAN+rVV10 relaxation, 9 runs (spin-polarised): from 51 s (22 atoms, 48 k-points, 9 steps) to 2.1 min (22 atoms, 112 k-points, 12 steps) on 16 vCPUs (AMD EPYC), summing to 13 min.", "r²SCAN+rVV10 single point, 5 runs (spin-polarised, light settings): from 72 s (22 atoms, 60 k-points) to 7.3 min (44 atoms, 32 k-points) on 16 vCPUs (AMD EPYC), summing to 20 min.", "r²SCAN+rVV10 single point with band energies, 3 runs (44 atoms, 60 k-points, spin-polarised): from 84 s (bands at 30 k-points) to 2.8 min (bands at 136 k-points) on 16 vCPUs (AMD EPYC), summing to 6.0 min.", "Together these used 14 vCPU-hours."]}}